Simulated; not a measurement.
{"formula": "Pb0.633Rh0.367Se", "space_group": "Fm-3m", "property": "random alloy", "of": {"alloy": "Pb1-xRhxSe", "x": 0.367}, "method": {"name": "r²SCAN+rVV10 on a special quasirandom cell of 60 atoms, at 0 K and without the entropy of mixing", "program": "The DFT code, and icet 4.0 for the arrangement", "known_error": "We have no test on such alloys, and in our tests on eight alloys of two metals, the mixing energy missed the measured or fitted one by 17 meV per atom on average, and by 48 in Cu–Au."}, "notes": ["Pb and Rh differ by an odd number of valence electrons. The cell has no spin and no defect to compensate that, where a real alloy may trap or compensate its carriers.", "The distances are means over each shared site's 6 nearest atoms in the structure that is given, and leave out any bond that the cell has formed since.", "The formation energy is relative to fcc Pb, fcc Rh and trigonal Se."], "caution": "Some of these results are doubtful; see the notes after them.", "values": {"mixing_energy_meV_per_atom": 55.4, "interaction_parameter_eV_per_shared_site": 0.477, "formation_energy_eV_per_atom": -0.41, "density_g_per_cm3": 8.49, "volume_Å3_per_atom": 24.24, "volume_above_vegards_law_percent": 1.4, "mean_lengths_of_the_given_structures_bonds_Å": {"Pb–Se": 3.16, "Rh–Se": 2.68}}, "structure": {"cell": {"a": 5.794}, "sites": [[{"Pb": 0.633, "Rh": 0.367}, "4a", 0, 0, 0], ["Se", "4b", 0.5, 0.5, 0.5]], "relaxed_in": "r²SCAN+rVV10", "starting_structure": "one between the relaxed PbSe and RhSe, both begun in the structure of PbSe, which is a measured one from the Crystallography Open Database"}, "ground_state": {"method": "r²SCAN+rVV10", "program": "dft", "energy_above_hull_meV_per_atom": 175}, "notes_on_the_results": {"notes": ["The cell didn't keep the structure that is given, since its atoms moved up to 1.2 Å from their sites and it was strained by 4%, so its values are those of a distorted form.", "The cell has no gap in r²SCAN+rVV10, so HSE06 wasn't run.", "By a learned potential, RhSe would distort in this structure and gain 187 meV per atom. Its energy and volume leave that out, while the alloy's cell was free to distort, so the mixing energy may be too low, and the departure from Vegard's law may be the distortion's.", "Among measured and predicted phases the hull is of PbSe (Fm-3m), Rh2Se3 (Pbcn) and Rh3Pb2Se2 (R-3m), and lies 120 meV per atom below the end members in this structure, from which the mixing energy is taken.", "The mixing energy takes the end members on the cell's own k-points, and would be 56.0 meV per atom with them on their usual meshes. In our tests on small cells of metals, the k-points left errors of up to 4 meV per atom in the mixing energy.", "Neither end member was found to have moments, and the cell was calculated without spin. Another cell, which was started with parallel spins on Rh, gave a mixing energy of 55.4 meV per atom, at x = 0.367.", "The structure is the supercell's average, in PbSe's symmetry, and the atoms lie up to 1.24 Å from its sites. A learned potential took the relaxation's first steps, and DFT finished it."]}, "run_times": {"this_property": ["r²SCAN+rVV10 single point, 3 runs (2 atoms): from 3 s (6×6×6 k-mesh, spin-polarised) to 3 s (6×6×6 k-mesh) on 4 vCPUs (AMD EPYC 9R45), summing to 9 s.", "r²SCAN+rVV10 relaxation (2 atoms, 7×7×7 k-mesh, 4 steps): 10 s on 4 vCPUs (AMD EPYC 7R43).", "r²SCAN+rVV10 single point with band energies, 2 runs (2 atoms, 7×7×7 k-mesh): 3 s (bands at 73 k-points) and 3 s (bands at 3 k-points) on 4 vCPUs (Intel Xeon 6975P-C).", "r²SCAN+rVV10+SOC single point with band energies (2 atoms, 6×6×6 k-mesh, bands at 6 k-points): 4 s on 4 vCPUs (AMD EPYC 9R45).", "r²SCAN+rVV10+SOC single point with density of states (2 atoms, 13×13×13 k-mesh): 9 s on 4 vCPUs (AMD EPYC).", "The learned potential PET-MAD, first guess at the structure, which DFT may not use (2 atoms): 16 s on 4 vCPUs (AMD EPYC).", "r²SCAN+rVV10 single point, 12 runs: from 5 s (2 atoms, 7×7×7 k-mesh, spin-polarised) to 29 s (2 atoms, 1,920 k-points) on 4 vCPUs (Intel Xeon), summing to 2.5 min.", "r²SCAN+rVV10 single point, 2 runs (60 atoms): 5.1 min (64 k-points) and 5.8 min (80 k-points) on 16 vCPUs (Intel Xeon).", "r²SCAN+rVV10 relaxation, 5 runs (2 atoms): from 7 s (10×10×10 k-mesh, 2 steps) to 21 s (9×9×9 k-mesh, spin-polarised, 8 steps) on 4 vCPUs (Intel Xeon), summing to 65 s.", "r²SCAN+rVV10 relaxation, 7 runs: from 5 s (2 atoms, 18×18×18 k-mesh, spin-polarised, 4 steps) to 18 min (60 atoms, 36 k-points, spin-polarised, 6 steps) on 16 vCPUs, summing to 26 min.", "r²SCAN+rVV10 single point with band energies (2 atoms, 11×11×11 k-mesh, bands at 199 k-points): 9 s on 4 vCPUs (Intel Xeon).", "The learned potential PET-OMat, relaxations of the shaken end members, with the choice of their supercell (60 atoms): 2.1 min on 4 vCPUs (AMD EPYC).", "icet and the learned potential PET-OMat, search for a special quasirandom structure, and its relaxation to start DFT from (60 atoms): 60 s on 4 vCPUs (AMD EPYC).", "r²SCAN+rVV10 relaxation, unconverged, 6 runs (60 atoms, 36 k-points): from 7.5 min to 28 min (both of those: spin-polarised, 6 steps) on 16 vCPUs, summing to 84 min.", "Together these used 33 vCPU-hours.", "Of these, the runs added for a random alloy's supercell (methods run: r²SCAN+rVV10, a learned potential) used 33 vCPU-hours.", "A calculation may also rest on runs that weren't added for it.", "Its runs, timed or not, include those on its pure end members."]}}